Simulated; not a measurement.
{"formula": "BaCuF4", "space_group": "Cmc2_1", "property": "electronic permittivity and Born charges", "method": {"name": "HSE06 perturbation theory, with the ions held, on the structure from r²SCAN, in its magnetic order and averaged over that order's domains", "program": "dft", "known_error": "In our tests of HSE06 on 15 magnetic insulators, beside four in which it gave no value or didn't finish, the electronic permittivity was typically 6% from the measured one, and no crystal's mean error was much over 10%, except in two compounds of Eu, whose values were 20 and 51% too high."}, "notes": ["The indices and the reflectance, at normal incidence, hold well below the gap and above the vibrations, and the polarisability is by Clausius and Mossotti's relation. A single permittivity is a mean over directions, and the single index and the reflectance follow from the mean electronic permittivity. The principal indices are listed lowest first, and the birefringence is their spread.", "Tensors have x along a and y in the plane of a and b, and a Born tensor is that of the atom at its site's listed position, with a row for each direction of the field. An element's sites are numbered in the structure's order.", "The structure's stability wasn't tested in HSE06.", "The remaining notes are on the crystal's structure and ground state.", "r²SCAN can choose the wrong magnetic order, or give one to a crystal that really has none."], "caution": "Some of these results are doubtful; see the notes after them.", "structure": {"cell": {"a": 4.536, "b": 13.861, "c": 5.481}, "sites": [["Ba", "4a", 0, 0.1339, 0], ["Cu", "4a", 0, 0.4057, 0.0227], ["F", "4a", 0, 0.0717, 0.5181], ["F", "4a", 0, 0.3009, 0.2407], ["F", "4a", 0, 0.3238, 0.7494], ["F", "4a", 0, 0.4817, 0.3193]], "relaxed_in": "r²SCAN", "starting_structure": "a measured one from the Crystallography Open Database"}, "values": {"electronic_permittivity": 2.44, "refractive_index": 1.56, "principal_refractive_indices": [1.538, 1.563, 1.581], "birefringence": 0.043, "reflectance_below_the_gap": 0.048, "electronic_polarisability_Å3_per_formula_unit": 6.66, "electronic_permittivity_tensor": [[2.37, 0, 0], [0, 2.44, 0], [0, 0, 2.5]], "born_charges_e": [{"site": "Ba", "mean": 2.66, "tensor": [[2.71, 0, 0], [0, 2.64, 0.16], [0, 0.13, 2.64]]}, {"site": "Cu", "mean": 2.09, "tensor": [[1.87, 0, 0], [0, 2.12, -0.02], [0, -0.04, 2.29]]}, {"site": "F1", "mean": -1.29, "tensor": [[-1.51, 0, 0], [0, -1.06, -0.05], [0, -0.05, -1.28]]}, {"site": "F2", "mean": -1.17, "tensor": [[-1.01, 0, 0], [0, -1.4, 0.03], [0, 0.02, -1.1]]}, {"site": "F3", "mean": -1.16, "tensor": [[-1.15, 0, 0], [0, -1.08, -0.14], [0, -0.1, -1.25]]}, {"site": "F4", "mean": -1.14, "tensor": [[-0.9, 0, 0], [0, -1.21, -0.4], [0, -0.5, -1.31]]}]}, "ground_state": {"method": "r²SCAN", "program": "dft", "energy_above_hull_meV_per_atom": 0, "magnetic_order": "antiferromagnetic"}, "notes_on_the_results": {"notes": ["Where the gap without exact exchange is narrow or closed, as it is here, HSE06's electronic permittivity can be far off.", "The remaining notes are on the crystal's structure and ground state.", "Learned potentials relaxed some other structures of this formula and put them higher, and DFT didn't calculate them, so one may still be lower.", "Without a U, the gap in r²SCAN of a compound with moments on an open d shell can be several times too narrow."]}, "run_times": {"this_property": ["HSE06 single point (24 atoms, 24 k-points, spin-polarised): 72 s on 16 vCPUs (AMD EPYC).", "HSE06 DFPT permittivity and Born charges with their ground state (24 atoms, 24 k-points, spin-polarised): 44 min on 32 vCPUs (AMD EPYC).", "Together these used 24 vCPU-hours."]}}